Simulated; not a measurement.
{"formula": "KTaP2O6(P2O7)", "space_group": "P2_12_12_1", "property": "refractive index and optical absorption", "method": {"name": "r²SCAN by independent particles, moved to HSE06's gap, without excitons, local fields, phonons or spin–orbit coupling", "program": "dft", "known_error": "In our tests on 54 crystals with direct gaps over 1.2 eV, it missed the refractive index measured below the gap by 3% on average, while Abbe numbers were about a quarter too high, and absorption near the edge was often only half the measured."}, "notes": ["The onsets share the error of HSE06's gap. In our tests on 35 oxides of early transition metals to which it gave over 4 eV, HSE06's gap was always wider than the measured one, mostly an edge of absorption, by 1.0 eV on average.", "The remaining notes are on the crystal's structure and ground state.", "In a wide-gap oxide of Ti, V, Nb, Ta, Mo or W, the gap in r²SCAN is typically 0 to 15% below the measured edge of absorption, by our tests.", "With spin–orbit coupling a gap in r²SCAN is usually too narrow, so it needn't be nearer the real one than the gap without."], "caution": "Some of these results are doubtful; see the notes after them.", "structure": {"cell": {"a": 7.072, "b": 8.453, "c": 17.972}, "sites": [["K", "4a", 0.2402, 0.2006, 0.024], ["Ta", "4a", 0.2273, 0.7812, 0.7906], ["P", "4a", 0.0587, 0.7868, 0.073], ["P", "4a", 0.0803, 0.3921, 0.5729], ["P", "4a", 0.0992, 0.8418, 0.3207], ["P", "4a", 0.0984, 0.4005, 0.8344], ["O", "4a", 0.0083, 0.2688, 0.5119], ["O", "4a", 0.0052, 0.8328, 0.8542], ["O", "4a", 0.042, 0.557, 0.5543], ["O", "4a", 0.0523, 0.8414, 0.4], ["O", "4a", 0.0683, 0.3005, 0.2317], ["O", "4a", 0.0833, 0.8321, 0.7022], ["O", "4a", 0.0989, 0.399, 0.9158], ["O", "4a", 0.1168, 0.2394, 0.3828], ["O", "4a", 0.1346, 0.563, 0.7976], ["O", "4a", 0.15, 0.9361, 0.0919], ["O", "4a", 0.185, 0.9974, 0.2905], ["O", "4a", 0.1978, 0.6384, 0.0787], ["O", "4a", 0.2436, 0.7075, 0.2961]], "relaxed_in": "r²SCAN", "starting_structure": "a calculated one from the Materials Project"}, "values": {"refractive_index_at_long_wavelengths": 1.64, "electronic_permittivity": 2.7, "refractive_index_at_589_nm": 1.66, "refractive_index_at_589_nm_by_polarisation": {"along a": 1.65, "along b": 1.67, "along c": 1.67}, "birefringence_at_long_wavelengths": 0.017, "birefringence_at_589_nm": 0.019, "abbe_number": 43, "onset_of_direct_absorption_at_1_per_μm_eV": 5.5, "onset_above_band_gap_eV": 0.03, "onset_of_direct_absorption_at_10_per_μm_eV": 5.56, "direct_absorption_at_589_nm_per_μm": 0, "efficiency_of_an_ideal_solar_cell_0.5_μm_thick_by_direct_absorption_percent": 0.0}, "ground_state": {"method": "r²SCAN", "program": "dft", "energy_above_hull_meV_per_atom": 0, "magnetic_order": "none"}, "notes_on_the_results": {"notes": ["Every transition is moved up by 1.15 eV, which makes the least direct gap 5.47 eV, as in HSE06. That is also its band gap.", "The transition across r²SCAN's least direct gap, at Γ, is weak: its Kane energy 2|p|²/m is 0.02 eV, as a mean over polarisations (0.01 along a, 0.00 along b and 0.05 along c). Several states lie at each end, and the Kane energy is summed over those at one end. The first transition at that point whose mean Kane energy is 1 eV or more lies 0.37 eV higher. But absorption is strong just above that gap, so the transition across the least direct gap doesn't describe the edge.", "The polarisations' onsets lie close together: their spread, from where one reaches 1 per μm to where all do, is 0.03 eV.", "Up to 12 eV, the mean ε₂, smoothed by 0.1 eV, has peaks of 2.4 at 5.9 eV and 1.8 at 7.7 eV.", "Spin–orbit coupling, which is left out, narrows the least direct gap by 0.09 eV, and may move the onsets by as much.", "The remaining notes are on the crystal's structure and ground state.", "The ground state's band edges weren't searched for again with spin–orbit coupling, so its gap with that may be too wide."]}, "run_times": {"this_property": ["HSE06 single point with band energies (76 atoms, 9 k-points, bands at 8 k-points): 4.1 min on 32 vCPUs (Intel Xeon).", "r²SCAN single point with independent-particle optics (76 atoms, 18 k-points, 488 bands, k·p interpolation between the k-points): 1.8 min on 16 vCPUs (AMD EPYC).", "r²SCAN single point with independent-particle optics (76 atoms, 18 k-points, 1 k-point for the optics, 150 empty bands): 50 s on 16 vCPUs (AMD EPYC).", "Together these used 2.9 vCPU-hours."]}}